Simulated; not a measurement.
{"material": "amorphous Si₀.₇P₀.₃O₂.₁₅ on GaN", "family": "amorphous insulators on GaN and silicon carbide", "design": {"channel": "GaN", "host": "Si", "guest": "P", "share": 0.3, "nitrogen": 0}, "what": "one periodic stack of amorphous Si₀.₇P₀.₃O₂.₁₅ and GaN(0001), with two interfaces", "formula": "Ga120H18N120O95P12Si28", "method": "Quenched from the melt with the learned potential PET-MAD, and partly relaxed in r²SCAN with the channel's inner planes held. The barriers use this stack's line-up, HSE06 edges for the channel, and dielectric-dependent PBE0 edges for the vibrating glass. The channel is two mirrored halves, whose backs are capped with hydrogen and face each other across a gap.", "check_against_measurements": {"summary": "Barriers for holes were compared with 18 photoemission values from three groups, mostly of simple oxides on GaN. A change of insulator within one group's values was 0.63 eV off, against 1.03 eV for predicting no change, but among the metal oxides alone it was hardly better than predicting no change. Barriers for electrons failed the same check (1.6 eV off, no better than no change), and oxynitrides, the interface's own dipole and the other properties are unchecked.", "properties": {"barrier for holes": {"bar": "missed, with an error in a change of 0.63 eV, where 0.5 was allowed and predicting no change gives 1.03", "least_change_taken_as_resolved": "0.65 eV"}}, "failed": {"barrier for electrons": "an error in a change of 1.63 eV, against a bar of 0.50 and 1.60 for predicting no change"}}, "known_limit": "Against 12 measured cases on GaN and SiC, ten of this method's conduction edges were within about 0.8 eV, as often high as low. MgO's was about 3 eV too low, and that of an oxide of Al and Ti 1.5 eV too high. So a change in the barrier for electrons between insulators was no better than predicting none.", "caveats": ["By our own rule, a cell is partly crystallised if its cations' strongest Bragg peak is over half a perfect crystal's. Glassy ones have 0.15 to 0.4 of it, and some lie between.", "The hybrid's gaps of these glasses can miss those of real films by about 2 eV either way. Silica's is 9.9 eV against a measured 8.9 (Afanas'ev and Stesmans, 2000), and MgO's barriers on GaN are 2.3 eV for holes and 0.1 for electrons, against a measured 1.2 and 2.8 (Supardan and colleagues, 2019)."], "against_photoemission": "This very pair wasn't compared. In the check's SiO₂ on GaN, the barrier for holes is within 0.1 eV of the median of 2 series of measurements (whose values span 1.2 eV). This design may miss by another amount.", "quench_ps": 13.8, "partly_crystallised": false, "strongest_bragg_peak_of_the_cations": 0.307, "barriers_ev": {"electrons": 4.398, "holes": 1.821}, "r2scan_gap_at_one_k_point_ev": 2.04, "largest_force_left_ev_angstrom": 0.099, "structure_from_learned_potential": {"lattice_angstrom": [[9.567, 5.524, 0.0], [-9.567, 5.524, 0.0], [0.0, 0.0, 47.749]], "sites_fractional": [["Ga", 0.9983, 0.5008, 0.5864], ["Ga", 0.1636, 0.8451, 0.5868], ["Ga", 0.0022, 0.0014, 0.5882], ["Ga", 0.1698, 0.3395, 0.5873], ["Ga", 0.3319, 0.6684, 0.5861], ["Ga", 0.333, 0.1743, 0.5861], ["Ga", 0.5044, 0.4983, 0.5888], ["Ga", 0.6579, 0.833, 0.5885], ["Ga", 0.5021, 0.0139, 0.5903], ["Ga", 0.6742, 0.3343, 0.5868], ["Ga", 0.8426, 0.6691, 0.5871], ["Ga", 0.8425, 0.1597, 0.5882], ["N", 0.1635, 0.6678, 0.5747], ["N", 0.3362, 0.0088, 0.5737], ["N", 0.1633, 0.1721, 0.5735], ["N", 0.3403, 0.5042, 0.5741], ["N", 0.4972, 0.8408, 0.5754], ["N", 0.5061, 0.3349, 0.5739], ["N", 0.6706, 0.6708, 0.5768], ["N", 0.828, 0.9889, 0.5739], ["N", 0.676, 0.1658, 0.5746], ["N", 0.8353, 0.5014, 0.5731], ["N", 0.9975, 0.8342, 0.5717], ["N", 0.9988, 0.3346, 0.5747], ["Ga", 0.1659, 0.6668, 0.5333], ["Ga", 0.3344, 0.0013, 0.5333], ["Ga", 0.1657, 0.1668, 0.5331], ["Ga", 0.3346, 0.5001, 0.5333], ["Ga", 0.5002, 0.8355, 0.5337], ["Ga", 0.5009, 0.3335, 0.5332], ["Ga", 0.6675, 0.6677, 0.5342], ["Ga", 0.8328, 0.9981, 0.5332], ["Ga", 0.6678, 0.1658, 0.5338], ["Ga", 0.8334, 0.5001, 0.5326], ["Ga", 0.9998, 0.8337, 0.5323], ["Ga", 0.9993, 0.333, 0.5333], ["N", 0.0, 0.5, 0.5198], ["N", 0.1667, 0.8333, 0.5198], ["N", 0.0, 0.0, 0.5198], ["N", 0.1667, 0.3333, 0.5198], ["N", 0.3333, 0.6667, 0.5198], ["N", 0.3333, 0.1667, 0.5198], ["N", 0.5, 0.5, 0.5198], ["N", 0.6667, 0.8333, 0.5198], ["N", 0.5, 0.0, 0.5198], ["N", 0.6667, 0.3333, 0.5198], ["N", 0.8333, 0.6667, 0.5198], ["N", 0.8333, 0.1667, 0.5198], ["Ga", 0.0, 0.5, 0.4788], ["Ga", 0.1667, 0.8333, 0.4788], ["Ga", 0.0, 0.0, 0.4788], ["Ga", 0.1667, 0.3333, 0.4788], ["Ga", 0.3333, 0.6667, 0.4788], ["Ga", 0.3333, 0.1667, 0.4788], ["Ga", 0.5, 0.5, 0.4788], ["Ga", 0.6667, 0.8333, 0.4788], ["Ga", 0.5, 0.0, 0.4788], ["Ga", 0.6667, 0.3333, 0.4788], ["Ga", 0.8333, 0.6667, 0.4788], ["Ga", 0.8333, 0.1667, 0.4788], ["N", 0.1667, 0.6667, 0.4654], ["N", 0.3333, 1.0, 0.4654], ["N", 0.1667, 0.1667, 0.4654], ["N", 0.3333, 0.5, 0.4654], ["N", 0.5, 0.8333, 0.4654], ["N", 0.5, 0.3333, 0.4654], ["N", 0.6667, 0.6667, 0.4654], ["N", 0.8333, 1.0, 0.4654], ["N", 0.6667, 0.1667, 0.4654], ["N", 0.8333, 0.5, 0.4654], ["N", 0.0, 0.8333, 0.4654], ["N", 1.0, 0.3333, 0.4654], ["Ga", 0.1667, 0.6667, 0.4244], ["Ga", 0.3333, 1.0, 0.4244], ["Ga", 0.1667, 0.1667, 0.4244], ["Ga", 0.3333, 0.5, 0.4244], ["Ga", 0.5, 0.8333, 0.4244], ["Ga", 0.5, 0.3333, 0.4244], ["Ga", 0.6667, 0.6667, 0.4244], ["Ga", 0.8333, 1.0, 0.4244], ["Ga", 0.6667, 0.1667, 0.4244], ["Ga", 0.8333, 0.5, 0.4244], ["Ga", 0.0, 0.8333, 0.4244], ["Ga", 1.0, 0.3333, 0.4244], ["N", 0.0, 0.5, 0.411], ["N", 0.1667, 0.8333, 0.411], ["N", 0.0, 0.0, 0.411], ["N", 0.1667, 0.3333, 0.411], ["N", 0.3333, 0.6667, 0.411], ["N", 0.3333, 0.1667, 0.411], ["N", 0.5, 0.5, 0.411], ["N", 0.6667, 0.8333, 0.411], ["N", 0.5, 0.0, 0.411], ["N", 0.6667, 0.3333, 0.411], ["N", 0.8333, 0.6667, 0.411], ["N", 0.8333, 0.1667, 0.411], ["Ga", 0.0, 0.5, 0.37], ["Ga", 0.1667, 0.8333, 0.37], ["Ga", 0.0, 0.0, 0.37], ["Ga", 0.1667, 0.3333, 0.37], ["Ga", 0.3333, 0.6667, 0.37], ["Ga", 0.3333, 0.1667, 0.37], ["Ga", 0.5, 0.5, 0.37], ["Ga", 0.6667, 0.8333, 0.37], ["Ga", 0.5, 0.0, 0.37], ["Ga", 0.6667, 0.3333, 0.37], ["Ga", 0.8333, 0.6667, 0.37], ["Ga", 0.8333, 0.1667, 0.37], ["N", 0.1667, 0.6667, 0.3566], ["N", 0.3333, 1.0, 0.3566], ["N", 0.1667, 0.1667, 0.3566], ["N", 0.3333, 0.5, 0.3566], ["N", 0.5, 0.8333, 0.3566], ["N", 0.5, 0.3333, 0.3566], ["N", 0.6667, 0.6667, 0.3566], ["N", 0.8333, 1.0, 0.3566], ["N", 0.6667, 0.1667, 0.3566], ["N", 0.8333, 0.5, 0.3566], ["N", 0.0, 0.8333, 0.3566], ["N", 1.0, 0.3333, 0.3566], ["H", 0.3333, 1.0, 0.3353], ["H", 0.1667, 0.1667, 0.3353], ["H", 0.3333, 0.5, 0.3353], ["H", 0.5, 0.8333, 0.3353], ["H", 0.6667, 0.6667, 0.3353], ["H", 0.6667, 0.1667, 0.3353], ["H", 0.8333, 0.5, 0.3353], ["H", 0.0, 0.8333, 0.3353], ["H", 1.0, 0.3333, 0.3353], ["Ga", 0.9938, 0.4936, 0.0007], ["Ga", 0.1729, 0.8298, 0.0008], ["Ga", 0.003, 0.9969, 0.005], ["Ga", 0.1628, 0.3311, 0.0022], ["Ga", 0.3271, 0.6587, 0.9989], ["Ga", 0.3222, 0.1532, 0.9988], ["Ga", 0.4912, 0.4931, 0.0002], ["Ga", 0.6607, 0.832, 0.9967], ["Ga", 0.4953, 0.995, 0.0033], ["Ga", 0.662, 0.3276, 0.0004], ["Ga", 0.8265, 0.6628, 0.9979], ["Ga", 0.8279, 0.1624, 0.0009], ["N", 0.1615, 0.6572, 0.0135], ["N", 0.3323, 0.9984, 0.0158], ["N", 0.164, 0.1653, 0.0144], ["N", 0.3292, 0.4961, 0.0151], ["N", 0.4943, 0.8242, 0.0132], ["N", 0.4918, 0.3246, 0.0118], ["N", 0.6605, 0.6649, 0.0115], ["N", 0.8324, 0.9958, 0.0121], ["N", 0.6663, 0.1644, 0.0152], ["N", 0.8284, 0.5003, 0.0133], ["N", 0.999, 0.8271, 0.0121], ["N", 0.994, 0.3257, 0.0142], ["Ga", 0.1667, 0.6651, 0.0542], ["Ga", 0.3335, 0.0005, 0.0553], ["Ga", 0.1679, 0.1676, 0.0552], ["Ga", 0.3335, 0.5005, 0.0549], ["Ga", 0.4991, 0.831, 0.054], ["Ga", 0.4987, 0.3317, 0.0536], ["Ga", 0.6658, 0.6668, 0.0533], ["Ga", 0.8319, 0.9993, 0.0544], ["Ga", 0.667, 0.167, 0.0552], ["Ga", 0.8328, 0.5005, 0.054], ["Ga", 0.9999, 0.8308, 0.0543], ["Ga", 0.9992, 0.3325, 0.0548], ["N", 0.0, 0.5, 0.0678], ["N", 0.1667, 0.8333, 0.0678], ["N", 0.0, 0.0, 0.0678], ["N", 0.1667, 0.3333, 0.0678], ["N", 0.3333, 0.6667, 0.0678], ["N", 0.3333, 0.1667, 0.0678], ["N", 0.5, 0.5, 0.0678], ["N", 0.6667, 0.8333, 0.0678], ["N", 0.5, 0.0, 0.0678], ["N", 0.6667, 0.3333, 0.0678], ["N", 0.8333, 0.6667, 0.0678], ["N", 0.8333, 0.1667, 0.0678], ["Ga", 0.0, 0.5, 0.1088], ["Ga", 0.1667, 0.8333, 0.1088], ["Ga", 0.0, 0.0, 0.1088], ["Ga", 0.1667, 0.3333, 0.1088], ["Ga", 0.3333, 0.6667, 0.1088], ["Ga", 0.3333, 0.1667, 0.1088], ["Ga", 0.5, 0.5, 0.1088], ["Ga", 0.6667, 0.8333, 0.1088], ["Ga", 0.5, 0.0, 0.1088], ["Ga", 0.6667, 0.3333, 0.1088], ["Ga", 0.8333, 0.6667, 0.1088], ["Ga", 0.8333, 0.1667, 0.1088], ["N", 0.1667, 0.6667, 0.1222], ["N", 0.3333, 1.0, 0.1222], ["N", 0.1667, 0.1667, 0.1222], ["N", 0.3333, 0.5, 0.1222], ["N", 0.5, 0.8333, 0.1222], ["N", 0.5, 0.3333, 0.1222], ["N", 0.6667, 0.6667, 0.1222], ["N", 0.8333, 1.0, 0.1222], ["N", 0.6667, 0.1667, 0.1222], ["N", 0.8333, 0.5, 0.1222], ["N", 0.0, 0.8333, 0.1222], ["N", 1.0, 0.3333, 0.1222], ["Ga", 0.1667, 0.6667, 0.1632], ["Ga", 0.3333, 1.0, 0.1632], ["Ga", 0.1667, 0.1667, 0.1632], ["Ga", 0.3333, 0.5, 0.1632], ["Ga", 0.5, 0.8333, 0.1632], ["Ga", 0.5, 0.3333, 0.1632], ["Ga", 0.6667, 0.6667, 0.1632], ["Ga", 0.8333, 1.0, 0.1632], ["Ga", 0.6667, 0.1667, 0.1632], ["Ga", 0.8333, 0.5, 0.1632], ["Ga", 0.0, 0.8333, 0.1632], ["Ga", 1.0, 0.3333, 0.1632], ["N", 0.0, 0.5, 0.1766], ["N", 0.1667, 0.8333, 0.1766], ["N", 0.0, 0.0, 0.1766], ["N", 0.1667, 0.3333, 0.1766], ["N", 0.3333, 0.6667, 0.1766], ["N", 0.3333, 0.1667, 0.1766], ["N", 0.5, 0.5, 0.1766], ["N", 0.6667, 0.8333, 0.1766], ["N", 0.5, 0.0, 0.1766], ["N", 0.6667, 0.3333, 0.1766], ["N", 0.8333, 0.6667, 0.1766], ["N", 0.8333, 0.1667, 0.1766], ["Ga", 0.0, 0.5, 0.2176], ["Ga", 0.1667, 0.8333, 0.2176], ["Ga", 0.0, 0.0, 0.2176], ["Ga", 0.1667, 0.3333, 0.2176], ["Ga", 0.3333, 0.6667, 0.2176], ["Ga", 0.3333, 0.1667, 0.2176], ["Ga", 0.5, 0.5, 0.2176], ["Ga", 0.6667, 0.8333, 0.2176], ["Ga", 0.5, 0.0, 0.2176], ["Ga", 0.6667, 0.3333, 0.2176], ["Ga", 0.8333, 0.6667, 0.2176], ["Ga", 0.8333, 0.1667, 0.2176], ["N", 0.1667, 0.6667, 0.231], ["N", 0.3333, 1.0, 0.231], ["N", 0.1667, 0.1667, 0.231], ["N", 0.3333, 0.5, 0.231], ["N", 0.5, 0.8333, 0.231], ["N", 0.5, 0.3333, 0.231], ["N", 0.6667, 0.6667, 0.231], ["N", 0.8333, 1.0, 0.231], ["N", 0.6667, 0.1667, 0.231], ["N", 0.8333, 0.5, 0.231], ["N", 0.0, 0.8333, 0.231], ["N", 1.0, 0.3333, 0.231], ["H", 0.3333, 1.0, 0.2523], ["H", 0.1667, 0.1667, 0.2523], ["H", 0.3333, 0.5, 0.2523], ["H", 0.5, 0.8333, 0.2523], ["H", 0.6667, 0.6667, 0.2523], ["H", 0.6667, 0.1667, 0.2523], ["H", 0.8333, 0.5, 0.2523], ["H", 0.0, 0.8333, 0.2523], ["H", 1.0, 0.3333, 0.2523], ["O", 0.5065, 0.0198, 0.7325], ["O", 0.1321, 0.7367, 0.6617], ["O", 0.7857, 0.4294, 0.8718], ["O", 0.2899, 0.4132, 0.8675], ["P", 0.2861, 0.5106, 0.8894], ["P", 0.3143, 0.4699, 0.9517], ["Si", 0.6418, 0.0077, 0.9487], ["O", 0.2673, 0.7592, 0.8389], ["O", 0.5232, 0.7996, 0.8396], ["Si", 0.9624, 0.1287, 0.6531], ["Si", 0.6342, 0.9865, 0.7299], ["O", 0.152, 0.5171, 0.7428], ["Si", 0.9905, 0.4657, 0.7392], ["Si", 0.3814, 0.7409, 0.8223], ["Si", 0.7701, 0.6211, 0.6894], ["O", 0.6316, 0.2297, 0.7721], ["O", 0.2888, 0.2142, 0.8487], ["Si", 0.2165, 0.0991, 0.825], ["O", 0.8381, 0.3467, 0.9168], ["O", 0.7947, 0.3899, 0.8113], ["Si", 0.5742, 0.6343, 0.887], ["O", 0.2022, 0.514, 0.6734], ["O", 0.9329, 0.6746, 0.6208], ["P", 0.4611, 0.7559, 0.6452], ["Si", 0.6427, 0.2848, 0.8596], ["Si", 0.804, 0.9144, 0.6987], ["O", 0.8754, 0.1503, 0.8195], ["O", 0.1006, 0.1139, 0.6598], ["O", 0.4344, 0.649, 0.8884], ["O", 0.244, 0.926, 0.7676], ["O", 0.3971, 0.8482, 0.6605], ["O", 0.1059, 0.8191, 0.8709], ["O", 0.0493, 0.0344, 0.8243], ["Si", 0.7625, 0.2621, 0.7034], ["O", 0.6, 0.0111, 0.9162], ["O", 0.1619, 0.314, 0.8082], ["O", 0.0933, 0.9608, 0.6179], ["O", 0.3053, 0.4461, 0.9197], ["O", 0.1272, 0.8737, 0.9244], ["O", 0.3942, 0.173, 0.7474], ["Si", 0.5071, 0.4164, 0.6552], ["P", 0.0136, 0.0951, 0.7464], ["O", 0.4239, 0.4477, 0.8196], ["O", 0.9403, 0.048, 0.7753], ["Si", 0.6867, 0.8596, 0.8454], ["P", 0.2673, 0.8596, 0.6496], ["O", 0.0198, 0.504, 0.6343], ["Si", 0.8225, 0.3261, 0.951], ["O", 0.6871, 0.3263, 0.9629], ["O", 0.6924, 0.1831, 0.8446], ["O", 0.6268, 0.6558, 0.9193], ["O", 0.9217, 0.1099, 0.6201], ["O", 0.7421, 0.5042, 0.9189], ["P", 0.824, 0.1649, 0.8497], ["O", 0.5691, 0.7024, 0.7869], ["O", 0.1725, 0.5403, 0.8911], ["O", 0.3324, 0.4642, 0.7714], ["O", 0.3474, 0.6582, 0.6253], ["O", 0.7508, 0.4894, 0.7677], ["Si", 0.7687, 0.6611, 0.9285], ["Si", 0.6227, 0.2266, 0.6448], ["P", 0.2963, 0.4411, 0.8041], ["O", 0.3224, 0.6078, 0.9609], ["O", 0.6921, 0.7524, 0.8673], ["O", 0.5369, 0.0814, 0.6274], ["O", 0.3548, 0.507, 0.716], ["O", 0.9665, 0.444, 0.9639], ["O", 0.9113, 0.9815, 0.7251], ["O", 0.7517, 0.0104, 0.8616], ["O", 0.4155, 0.7132, 0.7485], ["O", 0.3606, 0.3949, 0.6682], ["O", 0.3181, 0.2026, 0.6237], ["O", 0.7842, 0.8884, 0.8183], ["Si", 0.4856, 0.05, 0.9022], ["O", 0.885, 0.7577, 0.7629], ["O", 0.985, 0.2783, 0.6633], ["Si", 0.9789, 0.6204, 0.647], ["O", 0.0572, 0.2385, 0.7382], ["O", 0.7648, 0.1354, 0.7206], ["O", 0.9159, 0.3967, 0.7095], ["O", 0.385, 0.9434, 0.8782], ["O", 0.269, 0.8462, 0.6184], ["P", 0.5205, 0.7888, 0.7735], ["O", 0.5353, 0.4837, 0.8745], ["Si", 0.0987, 0.4205, 0.6482], ["O", 0.6007, 0.8403, 0.6308], ["Si", 0.5405, 0.1756, 0.7426], ["O", 0.2415, 0.8351, 0.9661], ["O", 0.8845, 0.7657, 0.906], ["O", 0.4462, 0.4682, 0.9622], ["Si", 0.308, 0.5432, 0.7453], ["O", 0.7974, 0.1638, 0.9581], ["O", 0.229, 0.0668, 0.966], ["P", 0.7688, 0.3675, 0.7815], ["O", 0.2963, 0.5769, 0.8136], ["O", 0.2684, 0.9933, 0.6593], ["O", 0.4685, 0.6736, 0.6707], ["O", 0.1712, 0.3829, 0.6239], ["O", 0.5698, 0.2041, 0.8888], ["O", 0.5244, 0.0146, 0.9665], ["Si", 0.4225, 0.3737, 0.8508], ["O", 0.2605, 0.9837, 0.8321], ["Si", 0.2568, 0.8794, 0.8558], ["Si", 0.3441, 0.5164, 0.6829], ["O", 0.433, 0.8317, 0.793], ["O", 0.7288, 0.3473, 0.6235], ["O", 0.7143, 0.2202, 0.6713], ["O", 0.6394, 0.9304, 0.7613], ["O", 0.5413, 0.3195, 0.8424], ["O", 0.9308, 0.2686, 0.8679], ["O", 0.6173, 0.5268, 0.6778], ["O", 0.1825, 0.3425, 0.9637], ["O", 0.6762, 0.8905, 0.9598], ["O", 0.1395, 0.0648, 0.7466], ["Si", 0.253, 0.9594, 0.9462], ["O", 0.6476, 0.8765, 0.7093], ["O", 0.9841, 0.6018, 0.9026], ["O", 0.768, 0.587, 0.7223], ["O", 0.5208, 0.2781, 0.6584], ["O", 0.5405, 0.4958, 0.6257], ["O", 0.2722, 0.1465, 0.7922], ["Si", 0.0312, 0.7711, 0.9005], ["O", 0.8169, 0.6911, 0.9604], ["O", 0.9831, 0.6098, 0.7432], ["O", 0.839, 0.0165, 0.6725], ["O", 0.8895, 0.3643, 0.7645], ["O", 0.6408, 0.2838, 0.7188], ["O", 0.8756, 0.5816, 0.6733], ["P", 0.8534, 0.6263, 0.7502], ["Si", 0.9198, 0.0349, 0.8093], ["P", 0.2599, 0.0641, 0.7648], ["O", 0.8157, 0.7837, 0.6873], ["Si", 0.1963, 0.0751, 0.6405], ["P", 0.8396, 0.4704, 0.9016], ["O", 0.3878, 0.052, 0.9269]]}, "structure_after_r2scan": {"lattice_angstrom": [[9.567, 5.524, 0.0], [-9.567, 5.524, 0.0], [0.0, 0.0, 47.749]], "sites_fractional": [["Ga", 0.9979, 0.5017, 0.5866], ["Ga", 0.1645, 0.8439, 0.5863], ["Ga", 0.0028, 0.0031, 0.5886], ["Ga", 0.1693, 0.3402, 0.5873], ["Ga", 0.3326, 0.6691, 0.586], ["Ga", 0.3331, 0.1746, 0.5862], ["Ga", 0.5044, 0.4987, 0.5886], ["Ga", 0.658, 0.8348, 0.5885], ["Ga", 0.5022, 0.0155, 0.5902], ["Ga", 0.6745, 0.3349, 0.5868], ["Ga", 0.8421, 0.6703, 0.5873], ["Ga", 0.8431, 0.1609, 0.5884], ["N", 0.1641, 0.6678, 0.5745], ["N", 0.3361, 0.0093, 0.5736], ["N", 0.1638, 0.173, 0.5735], ["N", 0.3405, 0.5048, 0.5741], ["N", 0.4972, 0.8419, 0.5751], ["N", 0.5063, 0.3351, 0.5739], ["N", 0.6705, 0.672, 0.5766], ["N", 0.8286, 0.9903, 0.574], ["N", 0.6765, 0.1667, 0.5746], ["N", 0.8354, 0.5028, 0.5731], ["N", 0.9986, 0.8357, 0.572], ["N", 0.9988, 0.3357, 0.5746], ["Ga", 0.166, 0.6667, 0.5333], ["Ga", 0.3347, 0.0017, 0.5333], ["Ga", 0.1658, 0.1671, 0.5332], ["Ga", 0.3346, 0.5001, 0.5333], ["Ga", 0.5002, 0.8358, 0.5337], ["Ga", 0.5009, 0.3335, 0.5333], ["Ga", 0.6676, 0.6679, 0.5342], ["Ga", 0.8328, 0.9982, 0.5333], ["Ga", 0.668, 0.1659, 0.5338], ["Ga", 0.8335, 0.5004, 0.5327], ["Ga", 0.9998, 0.8338, 0.5324], ["Ga", 0.9993, 0.3333, 0.5333], ["N", 0.0, 0.5, 0.5198], ["N", 0.1667, 0.8333, 0.5198], ["N", 0.0, 0.0, 0.5198], ["N", 0.1667, 0.3333, 0.5198], ["N", 0.3333, 0.6667, 0.5198], ["N", 0.3333, 0.1667, 0.5198], ["N", 0.5, 0.5, 0.5198], ["N", 0.6667, 0.8333, 0.5198], ["N", 0.5, 0.0, 0.5198], ["N", 0.6667, 0.3333, 0.5198], ["N", 0.8333, 0.6667, 0.5198], ["N", 0.8333, 0.1667, 0.5198], ["Ga", 0.0, 0.5, 0.4788], ["Ga", 0.1667, 0.8333, 0.4788], ["Ga", 0.0, 0.0, 0.4788], ["Ga", 0.1667, 0.3333, 0.4788], ["Ga", 0.3333, 0.6667, 0.4788], ["Ga", 0.3333, 0.1667, 0.4788], ["Ga", 0.5, 0.5, 0.4788], ["Ga", 0.6667, 0.8333, 0.4788], ["Ga", 0.5, 0.0, 0.4788], ["Ga", 0.6667, 0.3333, 0.4788], ["Ga", 0.8333, 0.6667, 0.4788], ["Ga", 0.8333, 0.1667, 0.4788], ["N", 0.1667, 0.6667, 0.4654], ["N", 0.3333, 1.0, 0.4654], ["N", 0.1667, 0.1667, 0.4654], ["N", 0.3333, 0.5, 0.4654], ["N", 0.5, 0.8333, 0.4654], ["N", 0.5, 0.3333, 0.4654], ["N", 0.6667, 0.6667, 0.4654], ["N", 0.8333, 1.0, 0.4654], ["N", 0.6667, 0.1667, 0.4654], ["N", 0.8333, 0.5, 0.4654], ["N", 0.0, 0.8333, 0.4654], ["N", 1.0, 0.3333, 0.4654], ["Ga", 0.1667, 0.6667, 0.4244], ["Ga", 0.3333, 1.0, 0.4244], ["Ga", 0.1667, 0.1667, 0.4244], ["Ga", 0.3333, 0.5, 0.4244], ["Ga", 0.5, 0.8333, 0.4244], ["Ga", 0.5, 0.3333, 0.4244], ["Ga", 0.6667, 0.6667, 0.4244], ["Ga", 0.8333, 1.0, 0.4244], ["Ga", 0.6667, 0.1667, 0.4244], ["Ga", 0.8333, 0.5, 0.4244], ["Ga", 0.0, 0.8333, 0.4244], ["Ga", 1.0, 0.3333, 0.4244], ["N", 0.0, 0.5, 0.411], ["N", 0.1667, 0.8333, 0.411], ["N", 0.0, 0.0, 0.411], ["N", 0.1667, 0.3333, 0.411], ["N", 0.3333, 0.6667, 0.411], ["N", 0.3333, 0.1667, 0.411], ["N", 0.5, 0.5, 0.411], ["N", 0.6667, 0.8333, 0.411], ["N", 0.5, 0.0, 0.411], ["N", 0.6667, 0.3333, 0.411], ["N", 0.8333, 0.6667, 0.411], ["N", 0.8333, 0.1667, 0.411], ["Ga", 0.0, 0.5, 0.37], ["Ga", 0.1667, 0.8333, 0.37], ["Ga", 0.0, 0.0, 0.37], ["Ga", 0.1667, 0.3333, 0.37], ["Ga", 0.3333, 0.6667, 0.37], ["Ga", 0.3333, 0.1667, 0.37], ["Ga", 0.5, 0.5, 0.37], ["Ga", 0.6667, 0.8333, 0.37], ["Ga", 0.5, 0.0, 0.37], ["Ga", 0.6667, 0.3333, 0.37], ["Ga", 0.8333, 0.6667, 0.37], ["Ga", 0.8333, 0.1667, 0.37], ["N", 0.1667, 0.6667, 0.3566], ["N", 0.3333, 1.0, 0.3566], ["N", 0.1667, 0.1667, 0.3566], ["N", 0.3333, 0.5, 0.3566], ["N", 0.5, 0.8333, 0.3566], ["N", 0.5, 0.3333, 0.3566], ["N", 0.6667, 0.6667, 0.3566], ["N", 0.8333, 1.0, 0.3566], ["N", 0.6667, 0.1667, 0.3566], ["N", 0.8333, 0.5, 0.3566], ["N", 0.0, 0.8333, 0.3566], ["N", 1.0, 0.3333, 0.3566], ["H", 0.3333, 1.0, 0.3353], ["H", 0.1667, 0.1667, 0.3353], ["H", 0.3333, 0.5, 0.3353], ["H", 0.5, 0.8333, 0.3353], ["H", 0.6667, 0.6667, 0.3353], ["H", 0.6667, 0.1667, 0.3353], ["H", 0.8333, 0.5, 0.3353], ["H", 0.0, 0.8333, 0.3353], ["H", 1.0, 0.3333, 0.3353], ["Ga", 0.9949, 0.4954, 0.0005], ["Ga", 0.1747, 0.8311, 0.0007], ["Ga", 0.0042, 0.9983, 0.0043], ["Ga", 0.1643, 0.3328, 0.002], ["Ga", 0.3289, 0.6606, 0.9984], ["Ga", 0.3237, 0.1544, 0.9988], ["Ga", 0.4925, 0.494, 1.0], ["Ga", 0.6621, 0.8346, 0.9966], ["Ga", 0.496, 0.9969, 0.0028], ["Ga", 0.6638, 0.3287, 0.0003], ["Ga", 0.8275, 0.6637, 0.9978], ["Ga", 0.8295, 0.1644, 0.0007], ["N", 0.1633, 0.6583, 0.0133], ["N", 0.3335, 0.9998, 0.0159], ["N", 0.1655, 0.1666, 0.0142], ["N", 0.3309, 0.498, 0.0149], ["N", 0.4952, 0.8261, 0.013], ["N", 0.4937, 0.3259, 0.0118], ["N", 0.6615, 0.6666, 0.0113], ["N", 0.834, 0.9977, 0.0121], ["N", 0.668, 0.1658, 0.0152], ["N", 0.8297, 0.5016, 0.0134], ["N", 0.0005, 0.8287, 0.0119], ["N", 0.9956, 0.3276, 0.014], ["Ga", 0.167, 0.6651, 0.0541], ["Ga", 0.3338, 0.0007, 0.0553], ["Ga", 0.168, 0.1679, 0.0551], ["Ga", 0.3336, 0.5008, 0.0547], ["Ga", 0.4989, 0.8313, 0.0538], ["Ga", 0.499, 0.3319, 0.0535], ["Ga", 0.6657, 0.667, 0.0531], ["Ga", 0.8321, 0.9997, 0.0543], ["Ga", 0.667, 0.1672, 0.0551], ["Ga", 0.8329, 0.5006, 0.054], ["Ga", 0.0001, 0.8311, 0.0542], ["Ga", 0.9993, 0.3326, 0.0546], ["N", 0.0, 0.5, 0.0678], ["N", 0.1667, 0.8333, 0.0678], ["N", 0.0, 0.0, 0.0678], ["N", 0.1667, 0.3333, 0.0678], ["N", 0.3333, 0.6667, 0.0678], ["N", 0.3333, 0.1667, 0.0678], ["N", 0.5, 0.5, 0.0678], ["N", 0.6667, 0.8333, 0.0678], ["N", 0.5, 0.0, 0.0678], ["N", 0.6667, 0.3333, 0.0678], ["N", 0.8333, 0.6667, 0.0678], ["N", 0.8333, 0.1667, 0.0678], ["Ga", 0.0, 0.5, 0.1088], ["Ga", 0.1667, 0.8333, 0.1088], ["Ga", 0.0, 0.0, 0.1088], ["Ga", 0.1667, 0.3333, 0.1088], ["Ga", 0.3333, 0.6667, 0.1088], ["Ga", 0.3333, 0.1667, 0.1088], ["Ga", 0.5, 0.5, 0.1088], ["Ga", 0.6667, 0.8333, 0.1088], ["Ga", 0.5, 0.0, 0.1088], ["Ga", 0.6667, 0.3333, 0.1088], ["Ga", 0.8333, 0.6667, 0.1088], ["Ga", 0.8333, 0.1667, 0.1088], ["N", 0.1667, 0.6667, 0.1222], ["N", 0.3333, 1.0, 0.1222], ["N", 0.1667, 0.1667, 0.1222], ["N", 0.3333, 0.5, 0.1222], ["N", 0.5, 0.8333, 0.1222], ["N", 0.5, 0.3333, 0.1222], ["N", 0.6667, 0.6667, 0.1222], ["N", 0.8333, 1.0, 0.1222], ["N", 0.6667, 0.1667, 0.1222], ["N", 0.8333, 0.5, 0.1222], ["N", 0.0, 0.8333, 0.1222], ["N", 1.0, 0.3333, 0.1222], ["Ga", 0.1667, 0.6667, 0.1632], ["Ga", 0.3333, 1.0, 0.1632], ["Ga", 0.1667, 0.1667, 0.1632], ["Ga", 0.3333, 0.5, 0.1632], ["Ga", 0.5, 0.8333, 0.1632], ["Ga", 0.5, 0.3333, 0.1632], ["Ga", 0.6667, 0.6667, 0.1632], ["Ga", 0.8333, 1.0, 0.1632], ["Ga", 0.6667, 0.1667, 0.1632], ["Ga", 0.8333, 0.5, 0.1632], ["Ga", 0.0, 0.8333, 0.1632], ["Ga", 1.0, 0.3333, 0.1632], ["N", 0.0, 0.5, 0.1766], ["N", 0.1667, 0.8333, 0.1766], ["N", 0.0, 0.0, 0.1766], ["N", 0.1667, 0.3333, 0.1766], ["N", 0.3333, 0.6667, 0.1766], ["N", 0.3333, 0.1667, 0.1766], ["N", 0.5, 0.5, 0.1766], ["N", 0.6667, 0.8333, 0.1766], ["N", 0.5, 0.0, 0.1766], ["N", 0.6667, 0.3333, 0.1766], ["N", 0.8333, 0.6667, 0.1766], ["N", 0.8333, 0.1667, 0.1766], ["Ga", 0.0, 0.5, 0.2176], ["Ga", 0.1667, 0.8333, 0.2176], ["Ga", 0.0, 0.0, 0.2176], ["Ga", 0.1667, 0.3333, 0.2176], ["Ga", 0.3333, 0.6667, 0.2176], ["Ga", 0.3333, 0.1667, 0.2176], ["Ga", 0.5, 0.5, 0.2176], ["Ga", 0.6667, 0.8333, 0.2176], ["Ga", 0.5, 0.0, 0.2176], ["Ga", 0.6667, 0.3333, 0.2176], ["Ga", 0.8333, 0.6667, 0.2176], ["Ga", 0.8333, 0.1667, 0.2176], ["N", 0.1667, 0.6667, 0.231], ["N", 0.3333, 1.0, 0.231], ["N", 0.1667, 0.1667, 0.231], ["N", 0.3333, 0.5, 0.231], ["N", 0.5, 0.8333, 0.231], ["N", 0.5, 0.3333, 0.231], ["N", 0.6667, 0.6667, 0.231], ["N", 0.8333, 1.0, 0.231], ["N", 0.6667, 0.1667, 0.231], ["N", 0.8333, 0.5, 0.231], ["N", 0.0, 0.8333, 0.231], ["N", 1.0, 0.3333, 0.231], ["H", 0.3333, 1.0, 0.2523], ["H", 0.1667, 0.1667, 0.2523], ["H", 0.3333, 0.5, 0.2523], ["H", 0.5, 0.8333, 0.2523], ["H", 0.6667, 0.6667, 0.2523], ["H", 0.6667, 0.1667, 0.2523], ["H", 0.8333, 0.5, 0.2523], ["H", 0.0, 0.8333, 0.2523], ["H", 1.0, 0.3333, 0.2523], ["O", 0.5064, 0.0226, 0.7308], ["O", 0.1289, 0.741, 0.6623], ["O", 0.7858, 0.4304, 0.871], ["O", 0.2919, 0.4244, 0.8669], ["P", 0.2889, 0.5175, 0.8899], ["P", 0.3155, 0.4698, 0.9514], ["Si", 0.646, 0.0144, 0.9486], ["O", 0.2711, 0.7633, 0.8387], ["O", 0.5152, 0.7675, 0.8383], ["Si", 0.9649, 0.1344, 0.6533], ["Si", 0.6351, 0.9904, 0.7292], ["O", 0.1508, 0.5221, 0.741], ["Si", 0.9889, 0.4707, 0.7383], ["Si", 0.3772, 0.7352, 0.8215], ["Si", 0.7704, 0.6263, 0.6898], ["O", 0.6318, 0.2292, 0.7713], ["O", 0.2872, 0.2214, 0.8486], ["Si", 0.2183, 0.1032, 0.8253], ["O", 0.8374, 0.3484, 0.9166], ["O", 0.7963, 0.3897, 0.8105], ["Si", 0.5759, 0.6396, 0.8876], ["O", 0.2036, 0.5192, 0.673], ["O", 0.9301, 0.6767, 0.6212], ["P", 0.4597, 0.7622, 0.6451], ["Si", 0.6394, 0.2889, 0.8587], ["Si", 0.8078, 0.9195, 0.6989], ["O", 0.8716, 0.1485, 0.8202], ["O", 0.1055, 0.1246, 0.6603], ["O", 0.4367, 0.6558, 0.8901], ["O", 0.2505, 0.9302, 0.7682], ["O", 0.3941, 0.8518, 0.6607], ["O", 0.115, 0.8245, 0.8721], ["O", 0.0505, 0.0361, 0.8238], ["Si", 0.7612, 0.2646, 0.703], ["O", 0.6072, 0.0217, 0.9161], ["O", 0.1575, 0.3111, 0.8064], ["O", 0.0877, 0.9638, 0.6191], ["O", 0.3065, 0.4461, 0.9195], ["O", 0.1259, 0.8655, 0.9262], ["O", 0.3933, 0.1749, 0.7471], ["Si", 0.51, 0.4232, 0.6551], ["P", 0.015, 0.0976, 0.7471], ["O", 0.4183, 0.4527, 0.8188], ["O", 0.937, 0.0513, 0.7756], ["Si", 0.6802, 0.8516, 0.8447], ["P", 0.2639, 0.8628, 0.6499], ["O", 0.0195, 0.5088, 0.6346], ["Si", 0.8261, 0.3313, 0.9508], ["O", 0.691, 0.3312, 0.9628], ["O", 0.6849, 0.1858, 0.843], ["O", 0.6292, 0.6592, 0.9198], ["O", 0.9252, 0.1151, 0.6201], ["O", 0.7392, 0.5045, 0.9179], ["P", 0.8092, 0.1579, 0.8495], ["O", 0.574, 0.7045, 0.784], ["O", 0.1741, 0.545, 0.8922], ["O", 0.3295, 0.4669, 0.7703], ["O", 0.3471, 0.6636, 0.6251], ["O", 0.7478, 0.488, 0.7673], ["Si", 0.7707, 0.6623, 0.9283], ["Si", 0.6213, 0.2287, 0.6447], ["P", 0.2899, 0.4408, 0.8027], ["O", 0.3283, 0.61, 0.9605], ["O", 0.6971, 0.7593, 0.8687], ["O", 0.5313, 0.0848, 0.6271], ["O", 0.3588, 0.5156, 0.7155], ["O", 0.9696, 0.4511, 0.9635], ["O", 0.9138, 0.9861, 0.7254], ["O", 0.7234, 0.0011, 0.8595], ["O", 0.4115, 0.719, 0.7483], ["O", 0.3625, 0.4016, 0.6675], ["O", 0.3187, 0.203, 0.6237], ["O", 0.7845, 0.8872, 0.8186], ["Si", 0.4901, 0.0548, 0.9017], ["O", 0.8802, 0.7575, 0.7637], ["O", 0.9847, 0.2833, 0.6631], ["Si", 0.9764, 0.6232, 0.6475], ["O", 0.0634, 0.2415, 0.7385], ["O", 0.7666, 0.14, 0.7204], ["O", 0.9143, 0.4009, 0.7086], ["O", 0.3951, 0.9456, 0.8775], ["O", 0.2643, 0.8485, 0.6188], ["P", 0.5219, 0.7919, 0.7727], ["O", 0.5344, 0.4904, 0.8741], ["Si", 0.0988, 0.4255, 0.6482], ["O", 0.5983, 0.8496, 0.6306], ["Si", 0.5394, 0.177, 0.7419], ["O", 0.2526, 0.8403, 0.9668], ["O", 0.8881, 0.7681, 0.9062], ["O", 0.4446, 0.4637, 0.9621], ["Si", 0.307, 0.5488, 0.7445], ["O", 0.8013, 0.1693, 0.9584], ["O", 0.2343, 0.0686, 0.9658], ["P", 0.7684, 0.3675, 0.7808], ["O", 0.2828, 0.5745, 0.8111], ["O", 0.2669, 0.997, 0.6597], ["O", 0.4698, 0.6799, 0.6701], ["O", 0.1704, 0.3891, 0.6235], ["O", 0.5688, 0.2091, 0.8882], ["O", 0.5289, 0.023, 0.9662], ["Si", 0.4206, 0.3819, 0.8502], ["O", 0.2649, 0.9908, 0.8334], ["Si", 0.2632, 0.8836, 0.856], ["Si", 0.3462, 0.5227, 0.6824], ["O", 0.4398, 0.8351, 0.7935], ["O", 0.7296, 0.3476, 0.6234], ["O", 0.7119, 0.2187, 0.671], ["O", 0.6384, 0.9358, 0.7607], ["O", 0.5405, 0.3278, 0.8418], ["O", 0.911, 0.2515, 0.8698], ["O", 0.6186, 0.5369, 0.6773], ["O", 0.1814, 0.3454, 0.9635], ["O", 0.6775, 0.8955, 0.96], ["O", 0.1365, 0.0609, 0.7483], ["Si", 0.2573, 0.9598, 0.9462], ["O", 0.6501, 0.8807, 0.7088], ["O", 0.9822, 0.601, 0.9019], ["O", 0.7626, 0.5897, 0.7226], ["O", 0.5246, 0.2857, 0.6587], ["O", 0.544, 0.4996, 0.6253], ["O", 0.2779, 0.1502, 0.7927], ["Si", 0.0341, 0.7713, 0.901], ["O", 0.8175, 0.6876, 0.9602], ["O", 0.9791, 0.6131, 0.7427], ["O", 0.8424, 0.0201, 0.6724], ["O", 0.8893, 0.367, 0.7633], ["O", 0.6397, 0.2865, 0.7182], ["O", 0.8733, 0.583, 0.6737], ["P", 0.8485, 0.6273, 0.7504], ["Si", 0.9186, 0.0357, 0.8096], ["P", 0.2626, 0.0667, 0.7654], ["O", 0.822, 0.79, 0.6874], ["Si", 0.1952, 0.0789, 0.6408], ["P", 0.8373, 0.4704, 0.901], ["O", 0.3867, 0.0509, 0.9257]]}, "definitions": "The barrier for holes is the channel's valence edge less the insulator's, and that for electrons is the insulator's conduction edge less the channel's. By our own rule, the glass's valence edge passes over one filled level for every 20 anions, which in oxides usually puts it 0.2 to 0.7 eV under the highest, and with nitrogen can put it further. Its conduction edge passes over up to as many empty levels that are spread over fewer than ten atoms.", "run_times": ["r²SCAN and HSE06 on the channel's crystal (4 atoms): 11 s on 16 vCPUs (Intel Xeon).", "melt, quench and vibrations of the glass with PET-MAD, 6 runs (107 atoms): 1,689 to 2,292 s each on 4 vCPUs (AMD EPYC).", "r²SCAN relaxation of the glass in the DFT code, 6 runs (107 atoms): 137 to 376 s each on 16 vCPUs (AMD EPYC).", "levels of the glass in the DFT code, once with HSE06 and twice with dielectric-dependent PBE0, 6 runs (107 atoms): 205 to 397 s each on 16 vCPUs (AMD EPYC, Intel Xeon).", "melt and quench of the insulator on the channel with PET-MAD, 10 runs (303 atoms): 661 to 2,036 s each on 16 vCPUs (AMD EPYC, Intel Xeon).", "r²SCAN relaxation of the stack in the DFT code, 10 runs (393 atoms): 378 to 1,848 s each on 16 vCPUs (AMD EPYC, Intel Xeon)."]}